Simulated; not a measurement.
{"formula": "MgCd7Te8", "space_group": "F-43m", "property": "Seebeck coefficient against doping and temperature", "of": {"carriers": "electrons"}, "method": {"name": "Boltzmann equation at a constant relaxation time, on r²SCAN's bands with spin–orbit coupling and without rVV10", "program": "The DFT code and BoltzTraP2 26.3.1"}, "notes": ["BoltzTraP2 interpolated the bands from 49 k-points that symmetry leaves distinct, and misses further points near the edges by about 1 meV.", "Each mass is that of one parabolic band with as many electrons and the same conductivity or Seebeck coefficient.", "While one sign of carrier conducts, the coefficient depends on how the relaxation time changes with energy, and not on its length. The second set of values has scattering in proportion to the density of states, which in doped crystals missed measurements by more, nearly always falling short, and sometimes had the wrong sign.", "The highest power factor is sought among the dopings of 10¹⁷ to 10²¹ per cm³ that give the coefficient the carriers' own sign, and leave the Fermi level within 0.5 eV of the gap.", "Doping only moves the Fermi level in the static crystal's bands, which is crude at 10²¹ per cm³. Phonon drag and polarons are left out, and whether the crystal can be so doped or so heated isn't calculated.", "The remaining notes are on the crystal's structure and ground state.", "The gap in r²SCAN+rVV10 is typically 20 to 30% too narrow, by our tests.", "With spin–orbit coupling a gap in r²SCAN+rVV10 is usually too narrow, so it needn't be nearer the real one than the gap without."], "caution": "Some of these results are doubtful; see the notes after them.", "structure": {"cell": {"a": 13.013}, "sites": [["Mg", "4a", 0, 0, 0], ["Cd", "4b", 0.5, 0.5, 0.5], ["Cd", "24g", 0.0007, 0.25, 0.25], ["Te", "16e", 0.1236, 0.1236, 0.1236], ["Te", "16e", 0.625, 0.625, 0.625]], "relaxed_in": "r²SCAN+rVV10", "starting_structure": "an ordered model of a disordered alloy, made by putting other elements into a structure from the Materials Project or the Crystallography Open Database and relaxing it with the learned potential PET-OMat"}, "values": {"net_doping_per_cm3": [1e+18, 1e+19, 1e+20, 1e+21], "seebeck_coefficient_microvolt_per_K": {"300 K": [-211, -71, null, null], "600 K": [-302, -130, -42, null], "900 K": [-359, -178, -65, null]}, "seebeck_coefficient_with_scattering_by_density_of_states_microvolt_per_K": {"300 K": [-161, -36, null, null], "600 K": [-242, -78, -3, null], "900 K": [-294, -115, -7, null]}, "conductivity_over_relaxation_time_1e18_per_ohm_m_s": {"300 K": [0.25, 2.1, null, null], "600 K": [0.22, 2.0, 13, null], "900 K": [0.2, 1.9, 13, null]}, "undoped_seebeck_coefficient_microvolt_per_K": {"600 K": -662, "900 K": -431}, "undoped_seebeck_coefficient_with_scattering_by_density_of_states_microvolt_per_K": {"600 K": -961, "900 K": -639}, "undoped_conductivity_over_relaxation_time_1e18_per_ohm_m_s": {"600 K": 4.9e-05, "900 K": 0.0037}, "undoped_carriers_of_each_sign_per_cm3": {"600 K": 180000000000000.0, "900 K": 1.5e+16}, "fermi_level_above_the_conduction_band_bottom_eV": {"300 K": [0.01, 0.14, null, null], "600 K": [-0.04, 0.12, 0.5, null], "900 K": [-0.13, 0.09, 0.48, null]}, "conductivity_mass_in_electron_masses": {"300 K": [0.11, 0.13, null, null], "600 K": [0.13, 0.14, 0.22, null], "900 K": [0.14, 0.15, 0.23, null]}, "seebeck_mass_in_electron_masses": {"300 K": [0.11, 0.11, null, null], "600 K": [0.11, 0.12, 0.15, null], "900 K": [0.12, 0.12, 0.16, null]}, "highest_power_factor_over_relaxation_time_1e10_W_per_m_K2_s": {"300 K": 1.3, "600 K": 3.4, "900 K": 6.2}, "doping_at_that_power_factor_per_cm3": {"300 K": 3e+18, "600 K": 9e+18, "900 K": 2e+19}, "seebeck_coefficient_at_that_power_factor_microvolt_per_K": {"300 K": -135, "600 K": -135, "900 K": -136}, "gap_of_these_bands_eV": 1.16}, "ground_state": {"method": "r²SCAN+rVV10", "program": "dft", "energy_above_hull_meV_per_atom": 1, "magnetic_order": "none"}, "notes_on_the_results": {"notes": ["The bands have a gap of 1.16 eV, against a gap of 1.42 eV without spin–orbit coupling.", "Within 0.3 eV of their bottom, the conduction bands have minima at Γ (one valley).", "The undoped values hang on the gap, and the coefficient above all on the assumption that electrons and holes have the same relaxation time. At 600 and 900 K they hold only for a perfect crystal, since a real one's defects can outnumber so few carriers. At 600 K the coefficient can be tens of μV/K off, since the sums count no state over 18 kT from the Fermi level. At 300 K the gap is too wide for the sums to give them.", "A null Seebeck coefficient at one doping is where the Fermi level would lie over 0.5 eV beyond the gap, which wasn't calculated.", "The remaining notes are on the crystal's structure and ground state.", "The ground state's band edges weren't searched for again with spin–orbit coupling, so its gap with that may be too wide."], "on_the_method": {"known_error": "In our only tests with gaps over 1 eV in r²SCAN, on three oxides and TiCoSb, whose gaps reach 2.2 eV, it fell short of all 14 measured coefficients, typically by a third."}}, "run_times": {"this_property": ["r²SCAN single point, 2 runs (16 atoms): 9 s (16 k-points) and 15 s (4×4×4 k-mesh) on 4 vCPUs (AMD EPYC).", "r²SCAN single point with band energies, 2 runs (16 atoms, 16 k-points): 10 s (bands at 2 k-points) and 31 s (bands at 22 k-points) on 4 vCPUs (Intel Xeon 6975P-C).", "r²SCAN+SOC single point with band energies, 2 runs (16 atoms, 16 k-points): 68 s (bands at 8 k-points) and 88 s (bands at 10 k-points) on 4 vCPUs.", "r²SCAN+SOC single point with band energies (16 atoms, 16 k-points, bands at 33 k-points): 5 s on one H100 GPU.", "r²SCAN+SOC single point with band energies (16 atoms, 16 k-points, bands at 18 k-points): 31 s on 16 vCPUs (AMD EPYC).", "BoltzTraP2, band interpolation and Boltzmann transport (16 atoms, 22 bands, 49 irreducible k-points): 3 s on 4 vCPUs (AMD EPYC).", "BoltzTraP2, band interpolation and search for valleys (16 atoms, 22 bands, 49 irreducible k-points): 2 s on 4 vCPUs (Intel Xeon).", "Together these used 23 vCPU-minutes and 5 s of an H100."]}}